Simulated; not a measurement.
{"series": "Metals at charge +1 in amorphous MgSiO₃", "what_changes": "the metal", "about": "These values are gathered from the members' own records, and the series may have further members that aren't given here. A pair of members is compared in the methods that have both. The methods disagree on it if two put it in opposite orders, each by more than any stated margin, and it's otherwise too close to tell if one is within that margin. Signs are counted likewise. A percentage is null where the mean size is within the margin. Agreement between methods doesn't show that they're right.", "quantities": [{"quantity": "the barrier to moving 10 Å from the lowest site, in eV", "methods_and_checks": ["Plane-wave PAW DFT, at Γ, as means over one to four periodic amorphous cells. The cells were quenched by a learned potential, or built by bond switching with an assumed chemistry and annealed by one, and then relaxed by DFT. r²SCAN found the structures. The other methods are single points at its lowest sites and its one or two highest tops, and may themselves prefer others. DD-PBE0 is PBE0 with 1/ε∞ of exact exchange. The guest is one added atom, and a charge is the whole cell's. The barriers missed their check, as singly charged ions' barriers in SiO₂ and As₂Se₃ were about a quarter too low, and most other films and charges are unchecked. Cells scatter by about 20%, and barriers over 2.8 eV are usually too high, as lower chains are missed."], "members": [{"member": "Li", "r²SCAN": 1.49, "r²SCAN+rVV10": 1.49, "PBEsol": 1.41, "HSE06": 1.47, "DD-PBE0": 1.51}, {"member": "Na", "r²SCAN": 2.25, "r²SCAN+rVV10": 2.25, "PBEsol": 2.17, "DD-PBE0": 2.15}, {"member": "K", "note": "Some have doubts on their state or path.", "r²SCAN": 2.9, "PBEsol": 2.72, "HSE06": 2.82, "DD-PBE0": 2.76}, {"member": "Co", "r²SCAN": 1.8, "r²SCAN+rVV10": 1.81, "PBEsol": 1.66, "HSE06": 1.73, "DD-PBE0": 1.71}, {"member": "Ni", "r²SCAN": 1.92, "r²SCAN+rVV10": 1.93, "PBEsol": 1.85, "HSE06": 1.84, "DD-PBE0": 1.8}, {"member": "Cu", "r²SCAN": 1.87, "r²SCAN+rVV10": 1.88, "PBEsol": 1.75, "HSE06": 1.84, "DD-PBE0": 1.79}, {"member": "Ga", "r²SCAN": 2.48, "r²SCAN+rVV10": 2.48, "PBEsol": 2.34, "HSE06": 2.48}, {"member": "Rb", "note": "Some have doubts on their state or path.", "r²SCAN": 3.41, "r²SCAN+rVV10": 3.43, "PBEsol": 3.16, "HSE06": 3.26, "DD-PBE0": 3.2}, {"member": "Mo", "note": "Some have doubts on their state or path.", "r²SCAN": 2.84, "r²SCAN+rVV10": 2.81, "PBEsol": 2.35, "HSE06": 2.83}, {"member": "Ru", "note": "Some have doubts on their state or path.", "PBEsol": 1.89, "HSE06": 2.14}, {"member": "Rh", "note": "Some have doubts on their state or path.", "r²SCAN+rVV10": 2.39, "HSE06": 2.35, "DD-PBE0": 2.22}, {"member": "Ag", "r²SCAN+rVV10": 1.93, "PBEsol": 1.78, "DD-PBE0": 1.95}, {"member": "In", "note": "Some have doubts on their state or path.", "r²SCAN": 3.47, "r²SCAN+rVV10": 3.47, "PBEsol": 3.26, "HSE06": 3.43, "DD-PBE0": 3.42}, {"member": "Sb", "note": "Some have doubts on their state or path.", "r²SCAN": 3.13, "PBEsol": 2.86, "HSE06": 3.09, "DD-PBE0": 3.08}, {"member": "Cs", "note": "Some have doubts on their state or path.", "r²SCAN": 3.68, "r²SCAN+rVV10": 3.68, "PBEsol": 3.31, "HSE06": 3.51}, {"member": "Os", "note": "Some have doubts on their state or path.", "r²SCAN+rVV10": 2.71, "PBEsol": 2.33, "HSE06": 2.77}, {"member": "Ir", "r²SCAN+rVV10": 2.63, "PBEsol": 2.34, "HSE06": 2.63, "DD-PBE0": 2.64}, {"member": "Au", "r²SCAN": 2.89, "r²SCAN+rVV10": 2.87, "PBEsol": 2.64, "HSE06": 2.86, "DD-PBE0": 2.84}, {"member": "Bi", "note": "Some have doubts on their state or path.", "r²SCAN": 3.69, "r²SCAN+rVV10": 3.68, "PBEsol": 3.43, "HSE06": 3.61, "DD-PBE0": 3.6}]}]}